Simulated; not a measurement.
{"formula": "MnPd3In2", "space_group": "Cmmm", "property": "relaxed structure and formation energy", "method": {"name": "r²SCAN", "program": "dft", "known_error": "On magnetic metals in our tests, it missed measured formation enthalpies by 0.08 eV per atom and volumes by 2% on average. Its competing phases and elements may have used any of our builds. Put on one zero, their energies agreed within 0.13 meV per atom in nine of ten, but about one magnetic run in fifty ended in another state."}, "notes": ["A learned potential took the relaxation's first steps, and DFT finished it. No distortion of lower symmetry was looked for, except any that an order of spins or orbitals brings, so the crystal may be unstable against one.", "The hull is built from a list of measured and predicted phases of these elements, in the same method. Most of those were relaxed by a learned potential and then loosely by DFT, which in a few left the potential's cell as it was.", "In our tests the cohesive energies of 22 transition metals missed by 0.4 eV per atom on average, and a compound carries its elements' errors in proportion.", "The states at the Fermi level are averaged over about 0.1 eV.", "A label such as Pd1 counts that element's sites, in the structure's order.", "The formation energy is relative to antiferromagnetic δ-Mn (lower in r²SCAN than its usual form), fcc Pd (ferromagnetic in r²SCAN, unlike the real metal; the moments lower that metal by about 10 meV per Pd atom) and tetragonal In.", "Our list of phases has no other structure of this formula, so none was compared.", "r²SCAN can give a metal moments that are too large, or that the real one lacks, and can choose the wrong order."], "caution": "Some of these results are doubtful; see the notes after them.", "structure": {"cell": {"a": 4.581, "b": 13.76, "c": 6.34}, "sites": [["Mn", "4i", 0, 0.1684, 0], ["Pd", "4k", 0, 0, 0.2469], ["Pd", "8n", 0, 0.3309, 0.2412], ["In", "2b", 0.5, 0, 0], ["In", "2c", 0.5, 0, 0.5], ["In", "4j", 0, 0.167, 0.5]], "relaxed_in": "r²SCAN", "before_relaxation": {"source": "a calculated one from the Alexandria database", "space_group": "Cmmm", "cell": {"a": 4.56, "b": 13.735, "c": 6.514}, "sites": [["Mn", "4i", 0, 0.1662, 0], ["Pd", "4k", 0, 0, 0.2474], ["Pd", "8n", 0, 0.3288, 0.2367], ["In", "2b", 0.5, 0, 0], ["In", "2c", 0.5, 0, 0.5], ["In", "4j", 0, 0.167, 0.5]]}}, "values": {"formation_energy_eV_per_atom": -0.552, "energy_above_hull_meV_per_atom": 14, "cohesive_energy_eV_per_atom": 3.94, "band_gap_eV": 0.0, "states_at_fermi_level_per_eV_per_atom": 0.31, "unenhanced_sommerfeld_coefficient_mJ_per_K2_per_mol_of_atoms": 0.74, "density_g_per_cm3": 10.04, "volume_Å3_per_atom": 16.65, "magnetic_order": "antiferromagnetic", "kind_of_order_is_decided_in_this_method": true, "net_moment_μB_per_formula_unit": 0.0, "dimensions_of_bonding": 3, "is_polar": false, "nearest_neighbours_Å": {"Mn–Pd": 2.71, "Pd–In": 2.77}, "neighbours": {"Mn": "8 Pd (2 at 2.71, 4 at 2.75 and 2 at 2.80 Å), 4 In (2 at 3.17 and 2 at 3.26 Å) and 2 Mn at 3.21 Å", "Pd1": "6 In (2 at 2.77 and 4 at 2.80 Å), 2 Mn at 2.80 Å and 6 Pd (1 at 3.13, 1 at 3.21 and 4 at 3.27 Å)", "Pd2": "3 Mn (1 at 2.71 and 2 at 2.75 Å), 5 In at 2.78 to 2.85 Å and 6 Pd at 3.06 to 3.28 Å", "In1": "8 Pd (4 at 2.77 and 4 at 2.78 Å), 2 In at 3.17 Å and 4 Mn at 3.26 Å", "In2": "8 Pd (4 at 2.80 and 4 at 2.85 Å) and 6 In (2 at 3.17 and 4 at 3.24 Å)", "In3": "8 Pd (2 at 2.79, 2 at 2.80 and 4 at 2.82 Å), 2 Mn at 3.17 Å and 4 In at 3.24 Å"}, "lowest_mixture_of_other_formulas": [{"formula": "Pd2MnIn", "space_group": "Fm-3m", "share_of_atoms": 0.667, "formation_energy_eV_per_atom": -0.563, "structure_is_from": "the Materials Project"}, {"formula": "Pd13In9", "space_group": "P-3m1", "share_of_atoms": 0.175, "formation_energy_eV_per_atom": -0.588, "structure_is_by_analogy": true}, {"formula": "Pd2In3", "space_group": "P-3m1", "share_of_atoms": 0.159, "formation_energy_eV_per_atom": -0.556, "structure_is_from": "the Materials Project"}], "energy_above_that_mixture_meV_per_atom": 14}, "notes_on_the_results": {"notes": ["In its magnetic order, a distortion strains the crystal by up to 1.6% and shifts atoms by up to 0.06 Å, which is averaged out in the structure that is given."]}, "run_times": {"relaxation_and_ground_state": ["The learned potential PET-OMat, first guess at the structure, which DFT may not use (12 atoms): 8 s on 4 vCPUs (Intel Xeon).", "r²SCAN single point, 4 runs (12 atoms, spin-polarised): from 14 s (48 k-points) to 25 s (192 k-points, light settings) on 4 vCPUs (AMD EPYC), summing to 84 s.", "r²SCAN single point, 14 runs (spin-polarised): from 13 s (24 atoms, 80 k-points, light settings) to 70 s (24 atoms, 270 k-points) on 16 vCPUs (AMD EPYC), summing to 5.6 min.", "r²SCAN relaxation, 5 runs (spin-polarised): from 16 s (12 atoms, 192 k-points, 5 steps) to 1.9 min (24 atoms, 270 k-points, 5 steps) on 16 vCPUs (AMD EPYC), summing to 5.3 min.", "r²SCAN single point with band energies (24 atoms, 270 k-points, bands at 188 k-points, spin-polarised): 2.2 min on 16 vCPUs (AMD EPYC).", "Together these used 3.6 vCPU-hours."]}}